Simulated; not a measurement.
{"formula": "C12H10CdN2O8", "space_group": "P2/c", "property": "point defect", "of": {"defect": "Cl on O's site", "site": ["O", "4g", 0.0405, 0.1951, 0.6095]}, "method": {"name": "DD-RSH-CAM supercell at one k-point, with the atoms held where r²SCAN+rVV10 left them after a search in PBEsol, and corrected for its size", "program": "VASP 6.6.1, with our DFT code for the band gap and the permittivities, and pydefect 0.10.1 for the correction", "known_error": "Seventeen donors' levels were 0.19 eV from measured ones on average, but the six deeper than 0.1 eV were 0.4 off and the worst 1.7."}, "notes": ["Charges from +1 to −1 were calculated, in a supercell of 132 atoms whose images lie 11.0 Å apart. There, at one mean-value k-point, away from Γ, VASP relaxed twelve defect structures with PBEsol, and then, with r²SCAN+rVV10, the best at each charge that the defect held. A relaxation stops, often at its first step in the second functional, once it is predicted to gain under 4 meV more in the first or 8 meV in the second, and that gain is counted. One that runs out of steps may have up to 50 meV left. The size correction (after Kumagai and Oba) uses a static permittivity of 4.0 to 4.6 by axis. Of three sites it is on the one that is lowest at a charge of +1, by 0.55 and 1.40 eV in PBEsol. Its other charges were started only there, and on another site its levels may differ. Of the four sites that O has, only three were calculated.", "Only the nearest neighbours are listed, so longer bonds may be left out.", "In our tests on nine oxides of Zn, Cd or main-group metals, DD-RSH-CAM's gap was always wider than the measured one, by 0.7 eV on average. So this gap may be too wide, and levels may lie nearer one edge or both than is given.", "The remaining notes are on the crystal's structure and ground state.", "The gap in r²SCAN+rVV10 is typically 20 to 30% too narrow, by our tests."], "caution": "Some of these results are doubtful; see the notes after them.", "structure": {"cell": {"a": 8.299, "b": 7.274, "c": 10.585, "beta": 93.49}, "sites": [["N", "4g", 0.3508, 0.131, 0.1302], ["H", "4g", 0.0816, 0.2535, 0.5337], ["H", "4g", 0.1197, 0.1005, 0.6403], ["H", "4g", 0.2014, 0.071, 0.9725], ["H", "4g", 0.3559, 0.3565, 0.5916], ["H", "4g", 0.3853, 0.2082, 0.8222], ["Cd", "2e", 0, 0.5786, 0.25], ["C", "4g", 0.2555, 0.3874, 0.3465], ["C", "4g", 0.3155, 0.1327, 0.0033], ["C", "4g", 0.4042, 0.2921, 0.3996], ["C", "4g", 0.4191, 0.2116, 0.9226], ["C", "4g", 0.4377, 0.2908, 0.5297], ["C", "4g", 0.488, 0.2137, 0.1806], ["O", "4g", 0.0405, 0.1951, 0.6095], ["O", "4g", 0.1315, 0.388, 0.41], ["O", "4g", 0.253, 0.0512, 0.2042], ["O", "4g", 0.2604, 0.4717, 0.2428]], "relaxed_in": "r²SCAN+rVV10", "starting_structure": "a measured one from the Crystallography Open Database"}, "values": {"host_band_gap_eV": 5.25, "stable_charges": [1, 0], "further_charges_may_be_stable": true, "transition_levels": [{"charges": "+1/0", "above_valence_band_eV": null, "below_conduction_band_eV": null}]}, "ground_state": {"method": "r²SCAN+rVV10", "program": "our DFT code", "energy_above_hull_meV_per_atom": 294, "magnetic_order": "none"}, "notes_on_the_results": {"notes": ["VASP then ran DD-RSH-CAM on two of the defect's structures and on the perfect cell, with the atoms held. Those are the states that were stable in r²SCAN or might become so, and the hybrid hasn't tested any other charge. The valence-band top is the perfect cell's highest level, moved by r²SCAN's step from its k-point to the true top, and the gap of 5.3 eV is DD-RSH-CAM's by our DFT code. DD-RSH-CAM's share of exact exchange falls from 100% at short range to 33% at long range, which is the inverse of the crystal's electronic permittivity, and is half way between at 0.4 Å.", "A carrier that is widely spread in r²SCAN isn't shown to be localised in the hybrid. In so small a cell its exchange with itself and the size correction then make its level too deep, so that isn't settled.", "As the Fermi level rises through the gap, the defect's charge goes from +1 to 0. (+1/0) isn't settled, and came out 4.19 eV above the valence-band top and 1.06 eV below the conduction-band bottom. No negative state was found to be stable in the gap.", "Counting from the valence-band top, the study from r²SCAN+rVV10's energies, in HSE06's gap of 3.5 eV, has (+1/0) not settled.", "At a charge of +1, it has 2 H at 1.84 Å, where O had 2 H at 0.99 Å, and 2 H atoms have moved 0.9 Å away from the defect's site. At a charge of 0, with one unpaired electron and 48% of the atoms' spin on three C, one N and one O, it has 2 H at 1.81 to 1.84 Å, where O had 2 H at 0.99 Å, and 2 H atoms have moved 0.8 to 0.9 Å away from the defect's site.", "At a charge of 0, DD-RSH-CAM leaves a force of 3.8 eV/Å, net of any in the perfect cell, on an atom, so that state might gain up to some tenths of an eV by relaxing.", "At a charge of −1 the extra electrons spread widely from each of the search's usual starting structures that settled in PBEsol, whose conduction band lies too low. So four distorted starting structures were relaxed again at a k-point where that band lies 0.08 eV higher. None gave a settled structure with those electrons localised in the gap. A DX centre isn't ruled out.", "The remaining notes are on the crystal's structure and ground state.", "Its volume ends 6% smaller than in the measured structure from which it began. The calculation leaves out thermal and zero-point expansion."]}, "run_times": {"this_property": ["Our DFT code, r²SCAN DFPT permittivity and Born charges with their ground state (66 atoms, 24 k-points, further k-points of its own for the field's response): 84 s on 16 vCPUs (Intel Xeon).", "Our DFT code, RPA@r²SCAN dielectric matrix at one q-point with its ground state (66 atoms, 2 k-points, 2,661 empty bands, 100 eV screening cutoff): 5.8 min on 16 vCPUs (Intel Xeon).", "Our DFT code, DD-RSH-CAM single point (66 atoms, 18 k-points): 3.5 min on 32 vCPUs (Intel Xeon).", "Our DFT code, DD-RSH-CAM's screened stand-in single point with band energies (66 atoms, 18 k-points, bands at 3 k-points): 5.8 min on 32 vCPUs (Intel Xeon).", "Our DFT code, r²SCAN single point, 2 runs (66 atoms): 14 s (18 k-points) and 15 s (75 k-points) on 16 vCPUs (AMD EPYC).", "Our DFT code, r²SCAN single point with band energies, 4 runs (66 atoms): from 11 s (18 k-points, bands at 10 k-points) to 20 s (18 k-points, bands at 46 k-points) on 16 vCPUs, summing to 62 s.", "Our DFT code, HSE06 single point with band energies (66 atoms, 18 k-points, bands at 3 k-points): 5.5 min on 32 vCPUs (Intel Xeon).", "Our DFT code, r²SCAN DFPT Γ-point phonons, permittivity and Born charges with their ground state (66 atoms, 24 k-points, further k-points of its own for the field's response): 4.6 min on 16 vCPUs (Intel Xeon).", "pydefect, finite-size charge corrections, 12 runs: 2 to 4 s each on 4 vCPUs, summing to 34 s.", "Its runs, timed or not, include those on the perfect crystal, and the semilocal search for the defect's structures."]}}